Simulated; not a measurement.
{"formula": "Mg2ZrZn", "space_group": "Pmmm", "property": "Bader charges", "method": {"name": "r²SCAN, with Bader's analysis of the density", "program": "our DFT code", "known_error": "In our tests on over 100 crystals, our DFT code's and VASP's mean charges of an element differed by 0.01 e in the median, and by about 0.3 e at most, in perchlorates, where our DFT code's match a calculation with all the electrons."}, "notes": ["A Bader charge is not an oxidation state: in a salt it's usually smaller, and in an alloy it also counts how the atoms share the space.", "Our own script averages the atoms' charges, and gives any maximum of the density on a bond between two like atoms of a non-metal or metalloid to those atoms.", "Electrons between the atoms, as in an electride, count as an atom's unless the density has a maximum there."], "caution": "Some of these results are doubtful; see the notes after them.", "values": {"mean_charges_e": {"Mg": null, "Zr": -0.06, "Zn": -1.99}, "mean_basin_volumes_Å3": {"Mg": 7.7, "Zr": 27.1, "Zn": 31.0}, "electrons_outside_the_atoms_per_formula_unit": null}, "structure": {"cell": {"a": 3.933, "b": 4.395, "c": 4.547}, "sites": [["Mg", "1a", 0, 0, 0], ["Mg", "1f", 0.5, 0.5, 0], ["Zr", "1d", 0.5, 0, 0.5], ["Zn", "1g", 0, 0.5, 0.5]], "relaxed_in": "r²SCAN", "starting_structure": "a calculated one from the Alexandria database"}, "ground_state": {"method": "r²SCAN", "program": "our DFT code", "energy_above_hull_meV_per_atom": 80, "magnetic_order": "antiferromagnetic"}, "notes_on_the_results": {"notes": ["The density has maxima away from the nuclei, whose 0.64 electrons per formula unit belong to no atom.", "Some are so faint that a small change of the density could remove them. Mg has +1.35 e with them and about +1.03 without, so its charge is not settled.", "The basins leave out 6% of the cell, where the density is under 0.001 electrons per bohr³ or belongs to no atom.", "The remaining notes are on the crystal's structure and ground state.", "Only some starts reach its moments, and DFT often gives such a metal moments that the real one lacks, so this one's may not be real."]}, "run_times": {"this_property": ["Our DFT code, r²SCAN single point with Bader charges (8 atoms, 1,568 k-points, spin-polarised): 2.6 min on 16 vCPUs (Intel Xeon)."]}}